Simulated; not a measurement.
{"material": "amorphous W₆₈Ta₂₁Si₁₁", "nominal_atomic_percent": {"Si": 11.0, "Ta": 21.0, "W": 68.0}, "how_its_cells_were_made": "The learned potential PET-MAD-S 1.6 cooled 6 melts of about 100 atoms (starting temperature 3600 to 3900 K) at 39 to 130 K/ps, with its pressure corrected to DFT's, to 45% of their starting temperature, and then to 300 K in a few ps. VASP, in r²SCAN at one k-point, without spin, then relaxed each glass's atoms and volume at 0 K. So fast a quench leaves more disorder than a real glass has, and the composition may really crystallise or unmix.", "cell": "Number 5 of 6. One cell's values scatter about the glass's.", "atoms_in_the_cell": {"Si": 11, "Ta": 20, "W": 66}, "structure": {"method": "A learned potential's quench, relaxed in r²SCAN by VASP.", "cubic_cell_side_angstrom": 11.681, "positions_angstrom": {"Si": [[8.93, 8.52, 5.27], [4.62, 0.19, 7.1], [3.03, 3.2, 0.27], [0.04, 5.24, 10.29], [2.52, 8.52, 5.37], [9.66, 7.61, 0.31], [10.94, 11.62, 1.96], [8.29, 1.96, 11.41], [6.0, 7.9, 8.81], [3.38, 6.25, 2.43], [7.49, 4.76, 8.84]], "Ta": [[7.73, 9.01, 0.99], [3.59, 4.71, 6.95], [6.63, 8.64, 6.47], [7.59, 6.21, 4.91], [8.5, 6.89, 7.75], [11.51, 10.72, 9.23], [1.68, 1.27, 1.61], [1.23, 10.37, 3.3], [10.83, 2.59, 2.6], [10.28, 6.16, 5.63], [7.02, 3.15, 1.97], [4.55, 6.85, 4.86], [5.99, 1.17, 3.76], [4.69, 5.14, 9.51], [1.15, 7.11, 3.56], [0.17, 7.95, 10.55], [11.34, 4.82, 7.74], [5.54, 9.57, 10.84], [2.1, 8.15, 1.0], [9.58, 3.23, 9.39]], "W": [[5.27, 7.76, 1.35], [6.04, 5.7, 7.1], [5.18, 10.4, 5.13], [6.79, 8.4, 3.66], [3.89, 7.56, 10.48], [7.23, 4.2, 11.13], [1.37, 6.46, 6.23], [3.81, 1.9, 5.47], [7.09, 1.99, 9.03], [11.26, 8.81, 1.82], [10.81, 1.17, 11.41], [1.7, 4.15, 2.18], [3.72, 8.97, 3.17], [4.33, 2.47, 8.2], [6.06, 10.51, 2.29], [10.28, 0.26, 4.43], [0.84, 10.57, 0.25], [9.16, 0.3, 9.44], [2.33, 0.47, 8.15], [5.89, 3.76, 5.02], [9.19, 1.09, 7.01], [1.86, 6.35, 8.9], [3.48, 10.47, 0.85], [5.09, 0.83, 0.99], [2.5, 9.85, 10.0], [4.74, 0.24, 9.7], [6.95, 10.95, 8.14], [2.99, 4.49, 4.43], [10.63, 2.86, 5.72], [4.29, 9.72, 8.15], [2.14, 1.0, 10.67], [9.72, 10.07, 7.13], [6.89, 6.87, 10.83], [0.13, 1.93, 8.77], [4.94, 5.12, 0.52], [7.94, 6.05, 1.45], [2.57, 10.97, 5.7], [2.23, 5.65, 11.54], [2.19, 3.62, 9.41], [8.6, 9.07, 9.67], [0.25, 0.2, 6.43], [11.22, 5.75, 1.37], [0.18, 4.63, 4.28], [8.32, 3.94, 6.58], [9.38, 5.97, 10.25], [9.66, 3.9, 0.54], [9.69, 7.25, 3.19], [0.51, 3.24, 11.63], [4.1, 2.87, 2.66], [8.37, 2.12, 4.41], [1.51, 3.11, 6.64], [9.88, 10.24, 11.63], [11.5, 8.96, 5.24], [7.76, 11.06, 5.06], [5.75, 5.37, 2.99], [9.22, 9.95, 3.04], [1.41, 9.21, 7.58], [6.53, 1.56, 6.46], [1.42, 1.9, 4.23], [7.18, 11.52, 11.17], [5.1, 2.61, 10.85], [9.11, 4.45, 3.5], [3.84, 7.34, 7.49], [8.3, 0.54, 2.0], [10.95, 7.82, 7.95], [3.61, 0.12, 3.29]]}}, "density": {"method": "The volume that VASP's r²SCAN gave after the learned potential's quench.", "known_error": "Against 31 measured amorphous metals it was 3% high on average, and its root-mean-square error in a change was 9%.", "g_per_cm3": 16.7}, "resistivity": {"method": "Calculated by the Kubo–Greenwood formula, in r²SCAN without spin, by our plane-wave PAW DFT code, at 500 eV on a shifted 3×3×3 mesh. The formula's delta function is broadened to a half-width of 0.1 eV at 1/e of its height. The conductivity is averaged over the axes. The structure is VASP's relaxed one, with no thermal motion, so the temperature enters only by the Fermi function. Spin–orbit coupling, localisation beyond the cell, and a real sample's impurities, voids and surfaces are left out.", "known_error": "It narrowly missed our bar on 93 measured amorphous metals with under 40% of Mn, Fe and Co. It was about 10% low on average, and the root-mean-square error of the logarithm was 26% (32% among films), against 53% for one constant. By a split made afterwards, the 71 that are based on transition metals give 21% against 28%, with 83% of clearly different pairs in the right order, where our bar is 85%. All ten that measure over 300 µΩ cm came out at 0.4 to 0.7 of that. Only one of the 93 held nitrogen, and none was a boride or phosphide of an early transition metal.", "cautions": ["Some of these results are doubtful; see the notes after them."], "at_300_k_microohm_cm": 164.0, "at_other_broadenings_microohm_cm": {"0.05 eV": 173.0, "0.2 eV": 157.0, "0.4 eV": 151.0}, "notes_on_the_results": {"cautions": ["In this cell, the program found no broadening at which the conductivity is level at 300 K.", "Among the checked alloys that were calculated at 100 to 200 µΩ cm, one constant did as well as this method (22%), so a small difference from another such alloy may not be real."]}}, "density_of_states": {"method": "Our sums over the same levels, in r²SCAN without spin, by our plane-wave PAW DFT code, each broadened by exp(−x²/s²) with s = 0.15 eV, and counting both spins.", "known_error": "It wasn't checked against measurements. A measured Sommerfeld coefficient is larger than the bare one, by the electrons' coupling to vibrations and spins.", "at_the_fermi_level_per_ev_and_atom": 0.62}, "run_times": ["r²SCAN ground state and Kubo–Greenwood sums in our DFT code (97 atoms): 299 s on 16 vCPUs (AMD EPYC)."]}